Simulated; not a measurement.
{"series": "A molecule breaks one of a surface atom's bonds (the etchant: HF; the proton's relay: none; the surface: amorphous SiO₂ with 4.1 OH per nm²; the site: 2; the atom's bonds to the solid: 2; the kind of bond: an end group's)", "what_changes": "the atom's end groups", "about": "These values are gathered from the members' own records, and the series may have further members that aren't given here. A pair of members is compared in the methods that have both. The methods disagree on it if two put it in opposite orders, each by more than any stated margin, and it's otherwise too close to tell if one is within that margin. Signs are counted likewise. A percentage is null where the mean size is within the margin. Agreement between methods doesn't show that they're right.", "quantities": [{"quantity": "the barrier from the lowest earlier minimum on the surface to the saddle, in eV", "methods_and_checks": ["Plane-wave PAW DFT on slabs in the DFT code, with no zero-point terms. A learned potential proposed the structures, r²SCAN+rVV10 converged them, and any other method is a single point on those. Where 17 saddles from the same search were set against experiments, mostly for small molecules on silicon and metals, r²SCAN+rVV10's energy from the gas was off by 0.38 eV on average (70% of their mean size), and too low in 16. Against seven measured activation energies of eliminations from silanes, halodisilanes and germanes in the gas, r²SCAN+rVV10 with zero-point terms was off by 0.18 eV on average (8%), and missed our mark on the changes between like reactions (0.28 eV off, or about 100% of their mean size). On those molecules ωB97M-V (7%) and CCSD(T) (5%) met our marks. The highest step of one atom's removal didn't predict the measured activation energies of eight whole etches of Si and SiO₂, and missed our mark. Three of those, all by halogens or their atoms, had a stage for which no path to a stable product was found, and the other five were off by 0.8 eV on average (about 80%). RPBE has no dispersion term, so can put a state that dispersion binds, as it does a large adsorbed molecule, far too high. The methods' agreement is therefore also counted without it. A value “on a cluster” is a hybrid's on the slab, corrected to the named method on a cluster that is cut from it, and so isn't independent of that hybrid's."], "members": [{"member": "(OH)₂, bond to OH", "note": "Its own record lists a doubt.", "r²SCAN+rVV10": 0.99, "CCSD(T) on a cluster": 1.17, "HSE06-D3(BJ)": 1.11, "rev-vdW-DF2": 0.99, "RPBE": 1.12, "ωB97M-V": 1.05}, {"member": "F(OH), bond to OH", "note": "Its own record lists a doubt.", "r²SCAN+rVV10": 1.16, "CCSD(T) on a cluster": 1.35, "HSE06-D3(BJ)": 1.18, "rev-vdW-DF2": 1.08, "RPBE": 1.1, "ωB97M-V": 1.23}], "agreement": {"margin": 0.03, "all methods but CCSD(T) on a cluster and RPBE": {"on_each_member's_sign": {"agree": 2, "disagree": 0}, "on_each_pair's_order": {"agree": 1, "disagree": 0}}, "all methods": {"on_each_member's_sign": {"agree": 2, "disagree": 0}, "on_each_pair's_order": {"agree": 0, "disagree": 0, "too_close_to_tell": 1}}, "HSE06-D3(BJ) against r²SCAN+rVV10": {"on_each_member's_sign": {"agree": 2, "disagree": 0}, "on_each_pair's_order": {"agree": 1, "disagree": 0}, "mean_difference": 0.07, "mean_absolute_difference_as_percent_of_the_mean_size": 6.5, "mean_absolute_difference_in_changes_between_members_as_percent_of_their_mean_size": 58.8}, "rev-vdW-DF2 against r²SCAN+rVV10": {"on_each_member's_sign": {"agree": 2, "disagree": 0}, "on_each_pair's_order": {"agree": 1, "disagree": 0}, "mean_difference": -0.04, "mean_absolute_difference_as_percent_of_the_mean_size": 3.7, "mean_absolute_difference_in_changes_between_members_as_percent_of_their_mean_size": 47.1}, "ωB97M-V against r²SCAN+rVV10": {"on_each_member's_sign": {"agree": 2, "disagree": 0}, "on_each_pair's_order": {"agree": 1, "disagree": 0}, "mean_difference": 0.065, "mean_absolute_difference_as_percent_of_the_mean_size": 6.0, "mean_absolute_difference_in_changes_between_members_as_percent_of_their_mean_size": 5.9}, "CCSD(T) on a cluster against r²SCAN+rVV10": {"on_each_member's_sign": {"agree": 2, "disagree": 0}, "on_each_pair's_order": {"agree": 1, "disagree": 0}, "mean_difference": 0.185, "mean_absolute_difference_as_percent_of_the_mean_size": 17.2, "mean_absolute_difference_in_changes_between_members_as_percent_of_their_mean_size": 5.9}, "RPBE against r²SCAN+rVV10": {"on_each_member's_sign": {"agree": 2, "disagree": 0}, "on_each_pair's_order": {"agree": 0, "disagree": 0, "too_close_to_tell": 1}, "mean_difference": 0.035, "mean_absolute_difference_as_percent_of_the_mean_size": 8.8, "mean_absolute_difference_in_changes_between_members_as_percent_of_their_mean_size": 111.8}}}, {"quantity": "the largest rise on the whole way from the reactants to the products, any desorption included, in eV", "methods_and_checks": ["Plane-wave PAW DFT on slabs in the DFT code, with no zero-point terms. A learned potential proposed the structures, r²SCAN+rVV10 converged them, and any other method is a single point on those. Where 17 saddles from the same search were set against experiments, mostly for small molecules on silicon and metals, r²SCAN+rVV10's energy from the gas was off by 0.38 eV on average (70% of their mean size), and too low in 16. Against seven measured activation energies of eliminations from silanes, halodisilanes and germanes in the gas, r²SCAN+rVV10 with zero-point terms was off by 0.18 eV on average (8%), and missed our mark on the changes between like reactions (0.28 eV off, or about 100% of their mean size). On those molecules ωB97M-V (7%) and CCSD(T) (5%) met our marks. The highest step of one atom's removal didn't predict the measured activation energies of eight whole etches of Si and SiO₂, and missed our mark. Three of those, all by halogens or their atoms, had a stage for which no path to a stable product was found, and the other five were off by 0.8 eV on average (about 80%). RPBE has no dispersion term, so can put a state that dispersion binds, as it does a large adsorbed molecule, far too high. The methods' agreement is therefore also counted without it. A value “on a cluster” is a hybrid's on the slab, corrected to the named method on a cluster that is cut from it, and so isn't independent of that hybrid's."], "members": [{"member": "(OH)₂, bond to OH", "note": "Its own record lists a doubt.", "r²SCAN+rVV10": 0.99, "CCSD(T) on a cluster": 1.17, "HSE06-D3(BJ)": 1.11, "rev-vdW-DF2": 0.99, "RPBE": 1.12, "ωB97M-V": 1.05}, {"member": "F(OH), bond to OH", "note": "Its own record lists a doubt.", "r²SCAN+rVV10": 1.16, "CCSD(T) on a cluster": 1.35, "HSE06-D3(BJ)": 1.18, "rev-vdW-DF2": 1.08, "RPBE": 1.1, "ωB97M-V": 1.23}], "agreement": {"margin": 0.03, "all methods but CCSD(T) on a cluster and RPBE": {"on_each_member's_sign": {"agree": 2, "disagree": 0}, "on_each_pair's_order": {"agree": 1, "disagree": 0}}, "all methods": {"on_each_member's_sign": {"agree": 2, "disagree": 0}, "on_each_pair's_order": {"agree": 0, "disagree": 0, "too_close_to_tell": 1}}, "HSE06-D3(BJ) against r²SCAN+rVV10": {"on_each_member's_sign": {"agree": 2, "disagree": 0}, "on_each_pair's_order": {"agree": 1, "disagree": 0}, "mean_difference": 0.07, "mean_absolute_difference_as_percent_of_the_mean_size": 6.5, "mean_absolute_difference_in_changes_between_members_as_percent_of_their_mean_size": 58.8}, "rev-vdW-DF2 against r²SCAN+rVV10": {"on_each_member's_sign": {"agree": 2, "disagree": 0}, "on_each_pair's_order": {"agree": 1, "disagree": 0}, "mean_difference": -0.04, "mean_absolute_difference_as_percent_of_the_mean_size": 3.7, "mean_absolute_difference_in_changes_between_members_as_percent_of_their_mean_size": 47.1}, "ωB97M-V against r²SCAN+rVV10": {"on_each_member's_sign": {"agree": 2, "disagree": 0}, "on_each_pair's_order": {"agree": 1, "disagree": 0}, "mean_difference": 0.065, "mean_absolute_difference_as_percent_of_the_mean_size": 6.0, "mean_absolute_difference_in_changes_between_members_as_percent_of_their_mean_size": 5.9}, "CCSD(T) on a cluster against r²SCAN+rVV10": {"on_each_member's_sign": {"agree": 2, "disagree": 0}, "on_each_pair's_order": {"agree": 1, "disagree": 0}, "mean_difference": 0.185, "mean_absolute_difference_as_percent_of_the_mean_size": 17.2, "mean_absolute_difference_in_changes_between_members_as_percent_of_their_mean_size": 5.9}, "RPBE against r²SCAN+rVV10": {"on_each_member's_sign": {"agree": 2, "disagree": 0}, "on_each_pair's_order": {"agree": 0, "disagree": 0, "too_close_to_tell": 1}, "mean_difference": 0.035, "mean_absolute_difference_as_percent_of_the_mean_size": 8.8, "mean_absolute_difference_in_changes_between_members_as_percent_of_their_mean_size": 111.8}}}, {"quantity": "the saddle's energy from the gas, in eV", "methods_and_checks": ["Plane-wave PAW DFT on slabs in the DFT code, with no zero-point terms. A learned potential proposed the structures, r²SCAN+rVV10 converged them, and any other method is a single point on those. Where 17 saddles from the same search were set against experiments, mostly for small molecules on silicon and metals, r²SCAN+rVV10's energy from the gas was off by 0.38 eV on average (70% of their mean size), and too low in 16. Against seven measured activation energies of eliminations from silanes, halodisilanes and germanes in the gas, r²SCAN+rVV10 with zero-point terms was off by 0.18 eV on average (8%), and missed our mark on the changes between like reactions (0.28 eV off, or about 100% of their mean size). On those molecules ωB97M-V (7%) and CCSD(T) (5%) met our marks. The highest step of one atom's removal didn't predict the measured activation energies of eight whole etches of Si and SiO₂, and missed our mark. Three of those, all by halogens or their atoms, had a stage for which no path to a stable product was found, and the other five were off by 0.8 eV on average (about 80%). RPBE has no dispersion term, so can put a state that dispersion binds, as it does a large adsorbed molecule, far too high. The methods' agreement is therefore also counted without it. A value “on a cluster” is a hybrid's on the slab, corrected to the named method on a cluster that is cut from it, and so isn't independent of that hybrid's."], "members": [{"member": "(OH)₂, bond to OH", "note": "Its own record lists a doubt.", "r²SCAN+rVV10": 0.21, "CCSD(T) on a cluster": 0.49, "HSE06-D3(BJ)": 0.37, "rev-vdW-DF2": 0.25, "RPBE": 0.65, "ωB97M-V": 0.35}, {"member": "F(OH), bond to OH", "note": "Its own record lists a doubt.", "r²SCAN+rVV10": 0.37, "CCSD(T) on a cluster": 0.65, "HSE06-D3(BJ)": 0.52, "rev-vdW-DF2": 0.4, "RPBE": 0.81, "ωB97M-V": 0.51}], "agreement": {"margin": 0.03, "all methods but CCSD(T) on a cluster and RPBE": {"on_each_member's_sign": {"agree": 2, "disagree": 0}, "on_each_pair's_order": {"agree": 1, "disagree": 0}}, "all methods": {"on_each_member's_sign": {"agree": 2, "disagree": 0}, "on_each_pair's_order": {"agree": 1, "disagree": 0}}, "HSE06-D3(BJ) against r²SCAN+rVV10": {"on_each_member's_sign": {"agree": 2, "disagree": 0}, "on_each_pair's_order": {"agree": 1, "disagree": 0}, "mean_difference": 0.155, "mean_absolute_difference_as_percent_of_the_mean_size": 53.4, "mean_absolute_difference_in_changes_between_members_as_percent_of_their_mean_size": 6.2}, "rev-vdW-DF2 against r²SCAN+rVV10": {"on_each_member's_sign": {"agree": 2, "disagree": 0}, "on_each_pair's_order": {"agree": 1, "disagree": 0}, "mean_difference": 0.035, "mean_absolute_difference_as_percent_of_the_mean_size": 12.1, "mean_absolute_difference_in_changes_between_members_as_percent_of_their_mean_size": 6.2}, "ωB97M-V against r²SCAN+rVV10": {"on_each_member's_sign": {"agree": 2, "disagree": 0}, "on_each_pair's_order": {"agree": 1, "disagree": 0}, "mean_difference": 0.14, "mean_absolute_difference_as_percent_of_the_mean_size": 48.3, "mean_absolute_difference_in_changes_between_members_as_percent_of_their_mean_size": 0.0}, "CCSD(T) on a cluster against r²SCAN+rVV10": {"on_each_member's_sign": {"agree": 2, "disagree": 0}, "on_each_pair's_order": {"agree": 1, "disagree": 0}, "mean_difference": 0.28, "mean_absolute_difference_as_percent_of_the_mean_size": 96.6, "mean_absolute_difference_in_changes_between_members_as_percent_of_their_mean_size": 0.0}, "RPBE against r²SCAN+rVV10": {"on_each_member's_sign": {"agree": 2, "disagree": 0}, "on_each_pair's_order": {"agree": 1, "disagree": 0}, "mean_difference": 0.44, "mean_absolute_difference_as_percent_of_the_mean_size": 151.7, "mean_absolute_difference_in_changes_between_members_as_percent_of_their_mean_size": 0.0}}}, {"quantity": "the adsorption energy, in eV", "methods_and_checks": ["Plane-wave PAW DFT on slabs in the DFT code, with no zero-point terms. A learned potential proposed the structures, r²SCAN+rVV10 converged them, and any other method is a single point on those. Where 17 saddles from the same search were set against experiments, mostly for small molecules on silicon and metals, r²SCAN+rVV10's energy from the gas was off by 0.38 eV on average (70% of their mean size), and too low in 16. Against seven measured activation energies of eliminations from silanes, halodisilanes and germanes in the gas, r²SCAN+rVV10 with zero-point terms was off by 0.18 eV on average (8%), and missed our mark on the changes between like reactions (0.28 eV off, or about 100% of their mean size). On those molecules ωB97M-V (7%) and CCSD(T) (5%) met our marks. The highest step of one atom's removal didn't predict the measured activation energies of eight whole etches of Si and SiO₂, and missed our mark. Three of those, all by halogens or their atoms, had a stage for which no path to a stable product was found, and the other five were off by 0.8 eV on average (about 80%). RPBE has no dispersion term, so can put a state that dispersion binds, as it does a large adsorbed molecule, far too high. The methods' agreement is therefore also counted without it. A value “on a cluster” is a hybrid's on the slab, corrected to the named method on a cluster that is cut from it, and so isn't independent of that hybrid's."], "members": [{"member": "(OH)₂, bond to OH", "note": "Its own record lists a doubt.", "r²SCAN+rVV10": -0.78, "CCSD(T) on a cluster": -0.69, "HSE06-D3(BJ)": -0.74, "rev-vdW-DF2": -0.74, "RPBE": -0.47, "ωB97M-V": -0.7}, {"member": "F(OH), bond to OH", "note": "Its own record lists a doubt.", "r²SCAN+rVV10": -0.79, "CCSD(T) on a cluster": -0.7, "HSE06-D3(BJ)": -0.66, "rev-vdW-DF2": -0.68, "RPBE": -0.29, "ωB97M-V": -0.72}], "agreement": {"margin": 0.03, "all methods but CCSD(T) on a cluster and RPBE": {"on_each_member's_sign": {"agree": 2, "disagree": 0}, "on_each_pair's_order": {"agree": 0, "disagree": 0, "too_close_to_tell": 1}}, "all methods": {"on_each_member's_sign": {"agree": 2, "disagree": 0}, "on_each_pair's_order": {"agree": 0, "disagree": 0, "too_close_to_tell": 1}}, "HSE06-D3(BJ) against r²SCAN+rVV10": {"on_each_member's_sign": {"agree": 2, "disagree": 0}, "on_each_pair's_order": {"agree": 0, "disagree": 0, "too_close_to_tell": 1}, "mean_difference": 0.085, "mean_absolute_difference_as_percent_of_the_mean_size": 10.8, "mean_absolute_difference_in_changes_between_members_as_percent_of_their_mean_size": null}, "rev-vdW-DF2 against r²SCAN+rVV10": {"on_each_member's_sign": {"agree": 2, "disagree": 0}, "on_each_pair's_order": {"agree": 0, "disagree": 0, "too_close_to_tell": 1}, "mean_difference": 0.075, "mean_absolute_difference_as_percent_of_the_mean_size": 9.6, "mean_absolute_difference_in_changes_between_members_as_percent_of_their_mean_size": null}, "ωB97M-V against r²SCAN+rVV10": {"on_each_member's_sign": {"agree": 2, "disagree": 0}, "on_each_pair's_order": {"agree": 0, "disagree": 0, "too_close_to_tell": 1}, "mean_difference": 0.075, "mean_absolute_difference_as_percent_of_the_mean_size": 9.6, "mean_absolute_difference_in_changes_between_members_as_percent_of_their_mean_size": null}, "CCSD(T) on a cluster against r²SCAN+rVV10": {"on_each_member's_sign": {"agree": 2, "disagree": 0}, "on_each_pair's_order": {"agree": 0, "disagree": 0, "too_close_to_tell": 1}, "mean_difference": 0.09, "mean_absolute_difference_as_percent_of_the_mean_size": 11.5, "mean_absolute_difference_in_changes_between_members_as_percent_of_their_mean_size": null}, "RPBE against r²SCAN+rVV10": {"on_each_member's_sign": {"agree": 2, "disagree": 0}, "on_each_pair's_order": {"agree": 0, "disagree": 0, "too_close_to_tell": 1}, "mean_difference": 0.405, "mean_absolute_difference_as_percent_of_the_mean_size": 51.6, "mean_absolute_difference_in_changes_between_members_as_percent_of_their_mean_size": null}}}, {"quantity": "the reaction energy, in eV", "methods_and_checks": ["Plane-wave PAW DFT on slabs in the DFT code, with no zero-point terms. A learned potential proposed the structures, r²SCAN+rVV10 converged them, and any other method is a single point on those. Where 17 saddles from the same search were set against experiments, mostly for small molecules on silicon and metals, r²SCAN+rVV10's energy from the gas was off by 0.38 eV on average (70% of their mean size), and too low in 16. Against seven measured activation energies of eliminations from silanes, halodisilanes and germanes in the gas, r²SCAN+rVV10 with zero-point terms was off by 0.18 eV on average (8%), and missed our mark on the changes between like reactions (0.28 eV off, or about 100% of their mean size). On those molecules ωB97M-V (7%) and CCSD(T) (5%) met our marks. The highest step of one atom's removal didn't predict the measured activation energies of eight whole etches of Si and SiO₂, and missed our mark. Three of those, all by halogens or their atoms, had a stage for which no path to a stable product was found, and the other five were off by 0.8 eV on average (about 80%). RPBE has no dispersion term, so can put a state that dispersion binds, as it does a large adsorbed molecule, far too high. The methods' agreement is therefore also counted without it. A value “on a cluster” is a hybrid's on the slab, corrected to the named method on a cluster that is cut from it, and so isn't independent of that hybrid's."], "members": [{"member": "(OH)₂, bond to OH", "note": "Its own record lists a doubt. It's to the lowest product found. The path's own is -0.25 eV in r²SCAN+rVV10.", "r²SCAN+rVV10": -0.31, "CCSD(T) on a cluster": -0.3, "HSE06-D3(BJ)": -0.27, "rev-vdW-DF2": -0.27, "RPBE": -0.41, "ωB97M-V": -0.29}, {"member": "F(OH), bond to OH", "note": "Its own record lists a doubt.", "r²SCAN+rVV10": -0.29, "CCSD(T) on a cluster": -0.28, "HSE06-D3(BJ)": -0.16, "rev-vdW-DF2": -0.2, "RPBE": -0.17, "ωB97M-V": -0.26}], "agreement": {"margin": 0.03, "all methods but CCSD(T) on a cluster and RPBE": {"on_each_member's_sign": {"agree": 2, "disagree": 0}, "on_each_pair's_order": {"agree": 0, "disagree": 0, "too_close_to_tell": 1}}, "all methods": {"on_each_member's_sign": {"agree": 2, "disagree": 0}, "on_each_pair's_order": {"agree": 0, "disagree": 0, "too_close_to_tell": 1}}, "HSE06-D3(BJ) against r²SCAN+rVV10": {"on_each_member's_sign": {"agree": 2, "disagree": 0}, "on_each_pair's_order": {"agree": 0, "disagree": 0, "too_close_to_tell": 1}, "mean_difference": 0.085, "mean_absolute_difference_as_percent_of_the_mean_size": 28.3, "mean_absolute_difference_in_changes_between_members_as_percent_of_their_mean_size": null}, "rev-vdW-DF2 against r²SCAN+rVV10": {"on_each_member's_sign": {"agree": 2, "disagree": 0}, "on_each_pair's_order": {"agree": 0, "disagree": 0, "too_close_to_tell": 1}, "mean_difference": 0.065, "mean_absolute_difference_as_percent_of_the_mean_size": 21.7, "mean_absolute_difference_in_changes_between_members_as_percent_of_their_mean_size": null}, "ωB97M-V against r²SCAN+rVV10": {"on_each_member's_sign": {"agree": 2, "disagree": 0}, "on_each_pair's_order": {"agree": 0, "disagree": 0, "too_close_to_tell": 1}, "mean_difference": 0.025, "mean_absolute_difference_as_percent_of_the_mean_size": 8.3, "mean_absolute_difference_in_changes_between_members_as_percent_of_their_mean_size": null}, "CCSD(T) on a cluster against r²SCAN+rVV10": {"on_each_member's_sign": {"agree": 2, "disagree": 0}, "on_each_pair's_order": {"agree": 0, "disagree": 0, "too_close_to_tell": 1}, "mean_difference": 0.01, "mean_absolute_difference_as_percent_of_the_mean_size": 3.3, "mean_absolute_difference_in_changes_between_members_as_percent_of_their_mean_size": null}, "RPBE against r²SCAN+rVV10": {"on_each_member's_sign": {"agree": 2, "disagree": 0}, "on_each_pair's_order": {"agree": 0, "disagree": 0, "too_close_to_tell": 1}, "mean_difference": 0.01, "mean_absolute_difference_as_percent_of_the_mean_size": 36.7, "mean_absolute_difference_in_changes_between_members_as_percent_of_their_mean_size": null}}}]}